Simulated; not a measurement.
{"formula": "Bi3FeMo2O12", "space_group": "C2/c", "property": "the electronic and static permittivities, Born charges and optical vibrations at Γ", "method": {"name": "the dielectric response, starting from the crystal as relaxed in HSE06+D3", "program": "our DFT code", "run_in": "HSE06", "as_run": ["Our DFT code calculated the response to a field by perturbation theory in HSE06, for the relaxed crystal, in its magnetic order and averaged over that order's domains."], "by_quantity": ["birefringence: HSE06, of the electrons alone, at long wavelengths; in size", "refractive index: HSE06, of the electrons alone, at long wavelengths"], "in_general": "Perturbation theory gives the electronic permittivity and, except in most magnets, the Born charges. Where it can't take the ground state's functional, another stands in. Harmonic vibrations give the ions' part. Against measurements, r²SCAN's electronic permittivity was typically 5% off (HSE06's 2%), at worst 31% high or 66% low, and the top frequency 3%. Across 120 crystals, r²SCAN's static permittivity was typically 4% off below 20, and 21% above. Our DFT code gives the electrons' response and force constants. A repeat uses VASP. Our own scripts take slopes where runs give only forces or Berry phases, impose symmetry and sum rules, find the modes, and apply Gonze and Lee's formulas."}, "caution": "Some of these results are doubtful; see the notes after them.", "structure": {"cell": {"a": 16.778, "b": 11.533, "c": 5.229, "beta": 107.4}, "sites": [["Bi", "4e", 0, 0.1527, 0.25], ["Bi", "8f", 0.1516, 0.3868, 0.4075], ["Fe", "4e", 0, 0.6197, 0.25], ["Mo", "8f", 0.1681, 0.1274, 0.9227], ["O", "8f", 0.0499, 0.2946, 0.5286], ["O", "8f", 0.0874, 0.4585, 0.0062], ["O", "8f", 0.0914, 0.046, 0.6958], ["O", "8f", 0.1153, 0.2092, 0.117], ["O", "8f", 0.2171, 0.2119, 0.7389], ["O", "8f", 0.246, 0.0416, 0.1416]], "relaxed_in": "HSE06+D3", "starting_structure": "a calculated one from the Materials Project"}, "values": {"electronic_permittivity": 5.13, "static_permittivity": null, "refractive_index": 2.264, "birefringence": 0.098, "lowest_optical_vibration_at_Γ_in_cm⁻¹": null, "highest_vibration_at_Γ_without_the_longitudinal_shift_in_cm⁻¹": null, "highest_vibration_at_Γ_with_the_longitudinal_shift_in_cm⁻¹": null}, "notes_on_the_results": {"notes": ["Our DFT code calculated the response to a field by perturbation theory in HSE06, for the relaxed crystal, in its magnetic order and averaged over that order's domains.", "Electronic permittivity ε∞, with the ions held: 4.85 along b, and from 5.23 to 5.29 in the plane of a and c, with a mean of 5.13. Well below the gap and above the vibrations, the mean gives a refractive index of 2.264, and the birefringence is 0.098.", "Born charges in e, as means over directions, with their range over an element's sites: Bi +5.00 to +5.12, Fe +3.52, Mo +5.51, O −2.76 to −2.13.", "The run for the vibrations at Γ was stopped at our time limit, so neither they nor the static permittivity are given."], "on_the_method": {"caveats": ["D3's coefficients change steeply with this crystal's size, which may have given it a false cell, energy, modulus or magnetic order."]}}, "run_times": {"this_calculation": ["Our DFT code, HSE06+D3 DFPT Γ-point phonons with their ground state, unfinished (72 atoms, 8 k-points, spin-polarised): 20 h on 32 vCPUs (Intel Xeon).", "Our DFT code, HSE06 single point (72 atoms, 8 k-points, spin-polarised): 6.5 min on 16 vCPUs (Intel Xeon).", "Our DFT code, HSE06 DFPT permittivity and Born charges with their ground state (72 atoms, 8 k-points, spin-polarised): 5.5 h on 32 vCPUs (AMD EPYC).", "Together these used 816 vCPU-hours."]}}